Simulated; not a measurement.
{"formula": "BaCa2Ti2O7", "space_group": "I4/mmm", "property": "point defect", "of": {"defect": "Ti vacancy"}, "method": {"name": "r²SCAN supercell at one k-point, searched from several starting structures in PBEsol, corrected for its size, and set against HSE06's band edges", "program": "VASP 6.6.1, with our DFT code for the band edges and the permittivity, and pydefect 0.10.1 for the correction", "known_error": "This sort of defect wasn't checked systematically, but donors' levels deeper than 0.1 eV were 0.4 eV from measured ones on average, and anion vacancies' 0.6 eV; formation energies were 0.5 eV off for Schottky and Frenkel pairs, nearly all in halides, and a like calculation of neutral oxygen vacancies was 0.8 eV off."}, "notes": ["Charges from +2 to −4 were calculated, in a supercell of 108 atoms whose images lie 11.7 Å apart. There, at one mean-value k-point, away from Γ, VASP relaxed 47 defect structures with PBEsol, and then, with r²SCAN, the best at each charge that the defect held. A relaxation stops, often at its first step in the second functional, once it is predicted to gain under 4 meV more in the first or 8 meV in the second, and that gain is counted. One that runs out of steps may have up to 50 meV left. The size correction (after Kumagai and Oba) uses a static permittivity taken as 37 to over 200 by axis. In our DFT code's perturbation theory with r²SCAN a polar vibration is imaginary, at 28i cm⁻¹, so the crystal has no static permittivity of its own, and that vibration is taken as real and very soft.", "At a charge of −2 or above, the vacancy's holes can bond the anions around it in many ways. So further starting structures brought those anions together, or moved one towards the empty site. The most promising new structures, if any, were also relaxed in r²SCAN, and count where it finds them clearly lower. A still lower one isn't ruled out.", "Only the nearest neighbours are listed, so longer bonds may be left out.", "The remaining notes are on the crystal's structure and ground state.", "The gap in r²SCAN is typically 20 to 30% too narrow, by our tests."], "caution": "Some of these results are doubtful; see the notes after them.", "values": {"stable_charges": null, "transition_levels": null, "formation_energy_with_fermi_level_at_valence_band_top_eV": null, "formation_energy_with_fermi_level_in_mid_gap_eV": null}, "structure": {"cell": {"a": 3.914, "c": 19.777}, "sites": [["Ba", "2a", 0, 0, 0], ["Ca", "4e", 0, 0, 0.1855], ["Ti", "4e", 0, 0, 0.3945], ["O", "2b", 0, 0, 0.5], ["O", "4e", 0, 0, 0.2989], ["O", "8g", 0, 0.5, 0.1052]], "relaxed_in": "r²SCAN", "starting_structure": "a calculated one, made by putting other elements into a structure from the Materials Project or the Crystallography Open Database and relaxing it with the learned potential PET-OMat"}, "ground_state": {"method": "r²SCAN", "program": "our DFT code", "energy_above_hull_meV_per_atom": 26, "magnetic_order": "none"}, "notes_on_the_results": {"notes": ["By its imaginary polar vibration the perfect crystal would distort at 0 K, and these numbers are for the undistorted form.", "The band edges are HSE06's, by our DFT code, 3.3 eV apart. Aligned by the mean electrostatic potential, HSE06's valence-band top lies 0.69 eV below r²SCAN's, and its conduction-band bottom 0.44 eV above r²SCAN's, whose gap is 2.12 eV with the supercell's settings. Unless it is said below, a deep level stays put while those edges move, so its depth changes by that edge's shift.", "The defect's levels aren't settled, since the perfect crystal itself gains by the distortion that the defect sets off.", "What follows is what came out all the same, and none of it is settled. Started from the distortion around one of the defect's states, the perfect supercell falls by 0.29 eV in PBEsol, and each state's energy may hold a gain of that kind. As the Fermi level rises through the gap, the defect's charge goes from +2 to +1, then 0, then −4. (+2/+1) lies 0.76 eV above the valence-band top and 2.50 eV below the conduction-band bottom. (+1/0) lies 0.91 eV above the valence-band top and 2.34 eV below the conduction-band bottom. (0/−4) lies 1.18 eV above the valence-band top and 2.07 eV below the conduction-band bottom. It takes more than one electron at once, but there the charge −1 lies 0.09 eV higher, −2 lies 0.08 eV higher and −3 lies 0.07 eV higher, so near that a negative U isn't shown.", "At a charge of −4, its 6 nearest O (at first 1.89 to 2.09 Å away) move about 0.2 Å outwards. At a charge of 0, one O atom nearby moves 1.7 Å, and then has 2 O at 1.45 Å. At a charge of +1, with one unpaired electron and 80% of the atoms' spin on three O, one O atom nearby moves 1.8 Å, into the empty site, and then has 2 O at 1.37 Å. At a charge of +2, one O atom nearby moves 1.3 Å, and then has 1 O at 1.38 Å, while 2 other O atoms move 0.7 to 1.1 Å towards the site, and 4 atoms have between them formed 2 O–O bonds of 1.37 Å.", "At a charge of −2 it can rearrange, but the best such structure that was found misses being stable by 0.08 eV where it comes nearest: one O atom nearby moves 1.2 Å, and then has 1 O at 1.49 Å.", "Formation energy, not settled: 2.78 eV with the Fermi level in mid-gap (2.88 eV at the valence-band top and −3.73 eV at the conduction-band bottom), under the conditions of growth that favour the defect most, with a chemical potential, counted from the element at 0 K, of −8.63 eV for Ti, in equilibrium with O₂ gas at 1000 K and 1 bar, solid Ca₂TiO₄ (structure by analogy) and solid CaO from the Materials Project. Under the conditions that favour it least, it costs 8.24 eV more. Where the energy is below zero, the defect would form until it had moved the Fermi level. These energies put the crystal 26 meV per atom above its competing phases of other formulas, which is within the functional's error, so it is taken as level with them, which narrows the chemical potentials' range or fixes them.", "At a charge of 0 the defect can capture an electron from the conduction-band bottom, which frees 1.98 eV. Its luminescence isn't settled, since with the atoms held the charge of −1 didn't stay on the defect, so these numbers are only for information. The atoms then move, by 14.1 amu^½ Å in mass-weighted distance, and give 2.06 eV to phonons, which is more than that, so it gives off no light. Of that relaxation, 0.16 eV is the correction for the cell's size, mostly for the ions' polarisation beyond it. The motion and its forces are only those within the cell. By the forces that set off that motion, the phonons' mean energy is 12 meV, and so the Huang–Rhys factor is 166. The two states' parabolas cross 0.00 eV up, which is the classical barrier to capture without light. Any error in HSE06's gap passes into these energies. This capture is at the level (0/−1), 1.27 eV above the valence-band top and 1.98 eV below the conduction-band bottom. That isn't among the levels above, since the state at a charge of −1 misses being stable by 0.09 eV where it comes nearest. In that state, with one unpaired electron and 85% of the atoms' spin on two O, its 6 nearest O (at first 1.89 to 2.09 Å away) move by up to 0.3 Å outwards and 0.1 Å inwards, and two O have formed a bond of 1.34 Å."]}, "run_times": {"this_property": ["Our DFT code, r²SCAN single point (12 atoms, 64 k-points): 10 s on 4 vCPUs (Intel Xeon Platinum 8259CL).", "Our DFT code, HSE06 single point (12 atoms, 64 k-points): 9.5 min on 16 vCPUs (Intel Xeon 6975P-C).", "Our DFT code, r²SCAN single point with band energies (12 atoms, 144 k-points, bands at 4 k-points): 5 s on 4 vCPUs (AMD EPYC 9R45).", "Our DFT code, r²SCAN DFPT Γ-point phonons, permittivity and Born charges with their ground state (12 atoms, 100 k-points, further k-points of its own for the field's response): 47 s on 4 vCPUs (AMD EPYC 9R45).", "pydefect, finite-size charge corrections, 39 runs: 2 to 9 s each on 4 vCPUs, summing to 2.0 min.", "Its runs, timed or not, include those on the perfect crystal, and any on an element, but not those behind its hull of competing phases."]}}